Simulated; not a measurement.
{"formula": "CrP4", "space_group": "C2/c", "property": "orbital make-up of the electronic states", "method": {"name": "r²SCAN, with Löwdin's projections of the states", "program": "our DFT code", "known_error": "In our tests on 61 crystals, our DFT code and VASP agreed within 0.05 eV on a centre and 1 point on a share nine times in ten, but another choice of orbitals often changes a share by 10 to 60% of itself, and typically moves a centre by 0.1 eV, or by 0.3 for an early metal's d and 0.7 for a metal's p."}, "notes": ["Our DFT code projects the states on free atoms' orbitals, made orthogonal by Löwdin's method, and our own script averages over energy, so counts and shares are approximate.", "A shell's centre is the mean energy of the middle 80% of its filled states, over all its element's atoms, and its marks are the means around their 10% and 90% points. Its count includes its share of the bonds, so a formally empty shell has one too.", "Energies are from the Fermi level, and states are counted down to −17 eV. A shell may have gaps between its marks, so its centre is a mean and needn't be a level. Weight in a distant band can pull a mark far out, and the centre too.", "Densities of states are of both spins, and are converged to about 5%, except beside narrow peaks and in dips. Those at the Fermi level are averaged over about 0.1 eV, so beside a steep edge they take in its tail.", "The rest of the states lies in shells that aren't named, such as most elements' outer s, or in no orbital, as between the atoms. Most metals' empty p shells aren't projected on, so their neighbours' counts and shares take in part of that weight.", "The remaining notes are on the crystal's structure and ground state.", "A crystal with this formula and space group has been made, but this one began from another, predicted structure, and needn't have the same arrangement of atoms.", "r²SCAN puts the magnetic metals Cr, Fe and Co too low in energy beside many of their compounds, so one that has been made can seem unstable, most of all where that element is among its competing phases.", "r²SCAN can give a metal moments that are too large, or that the real one lacks, and can choose the wrong order."], "caution": "The crystal's structure or ground state is in some doubt; see the notes after the results.", "values": {"filled_shells": {"Cr 3d": {"electrons_per_atom": 5.3, "centre_eV": -2.47, "lower_mark_eV": -5.8, "upper_mark_eV": -0.8}, "P 3p": {"electrons_per_atom": 3.4, "centre_eV": -5.01, "lower_mark_eV": -10.6, "upper_mark_eV": -2.0}}, "states_at_the_fermi_level_per_eV_per_atom": 0.19, "mean_states_per_eV_per_atom_in_ranges_from_the_fermi_level": {"−1.5 to 0 eV": 0.3, "−0.3 to 0 eV": 0.18, "0 to 0.3 eV": 0.28, "0 to 1.5 eV": 0.4}, "shares_at_the_fermi_level_percent": {"Cr 3d": 59, "P 3p": 31, "the rest": 10}, "states_at_the_fermi_level_per_eV_per_atom_of_its_element": {"Cr 3d": 0.56, "P 3p": 0.073}}, "structure": {"cell": {"a": 10.831, "b": 5.166, "c": 22.537, "beta": 96.15}, "sites": [["Cr", "8f", 0.0682, 0.1137, 0.433], ["Cr", "8f", 0.1823, 0.321, 0.3155], ["P", "8f", 0.023, 0.0347, 0.3292], ["P", "8f", 0.0263, 0.3685, 0.8], ["P", "8f", 0.0834, 0.1799, 0.5383], ["P", "8f", 0.0871, 0.4215, 0.0747], ["P", "8f", 0.1596, 0.4831, 0.6692], ["P", "8f", 0.1704, 0.1385, 0.2135], ["P", "8f", 0.2206, 0.1956, 0.9505], ["P", "8f", 0.2257, 0.4065, 0.4186]], "relaxed_in": "r²SCAN", "starting_structure": "a guess, made by putting other elements into another crystal's structure, and relaxing or resizing it with learned potentials"}, "ground_state": {"method": "r²SCAN", "program": "our DFT code", "energy_above_hull_meV_per_atom": 19, "magnetic_order": "antiferromagnetic"}, "notes_on_the_results": {"notes": ["Within 1.5 eV of the Fermi level the density of states, per eV and atom and averaged over about 0.1 eV, is highest (0.66) at +1.35 eV. Within 1.5 eV of the Fermi level it is lowest (0.17) at −0.10 eV.", "The remaining notes are on the crystal's structure and ground state.", "The crystal lies 19 meV per atom above another structure of this formula, one built by analogy with a form of MnP₄, in space group C2/c too but with its atoms arranged differently."]}, "run_times": {"this_property": ["Our DFT code, r²SCAN single point with density of states (40 atoms, 192 k-points, 588-point k-mesh for the density of states, spin-polarised): 21 min on 16 vCPUs (Intel Xeon)."]}}